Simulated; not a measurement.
{"formula": "Zr2Cu2Al3", "space_group": "Cmcm", "property": "relaxed structure and formation energy", "method": {"name": "r²SCAN", "program": "dft", "known_error": "On alloys and other crystals with few anions or none in our tests, it missed measured formation enthalpies by 0.05 eV per atom and volumes by 1.5% on average. Its competing phases and elements may have used any of our builds. Put on one zero, their energies agreed within 0.13 meV per atom in nine of ten, but about one magnetic run in fifty ended in another state."}, "notes": ["The hull is built from a list of measured and predicted phases of these elements, in the same method. Most of those were relaxed by a learned potential and then loosely by DFT, which in a few left the potential's cell as it was.", "In our tests the cohesive energies of 22 transition metals missed by 0.4 eV per atom on average, and a compound carries its elements' errors in proportion.", "The states at the Fermi level are averaged over about 0.1 eV.", "A label such as Zr1 counts that element's sites, in the structure's order.", "The formation energy is relative to ω-Zr (lower in r²SCAN than its usual form), fcc Cu and fcc Al.", "Our list of phases has no other structure of this formula, so none was compared."], "structure": {"cell": {"a": 4.122, "b": 17.638, "c": 6.476}, "sites": [["Zr", "4c", 0, 0.0372, 0.25], ["Zr", "4c", 0, 0.8422, 0.25], ["Cu", "8f", 0, 0.3008, 0.5487], ["Al", "4c", 0, 0.2113, 0.25], ["Al", "8f", 0, 0.4322, 0.054]], "relaxed_in": "r²SCAN", "before_relaxation": {"source": "a calculated one from the Alexandria database", "space_group": "Cmcm", "cell": {"a": 4.172, "b": 17.796, "c": 6.44}, "sites": [["Zr", "4c", 0, 0.0335, 0.25], ["Zr", "4c", 0, 0.843, 0.25], ["Cu", "8f", 0, 0.2989, 0.5443], ["Al", "4c", 0, 0.2062, 0.25], ["Al", "8f", 0, 0.4314, 0.0499]]}}, "values": {"formation_energy_eV_per_atom": -0.405, "energy_above_hull_meV_per_atom": 108, "cohesive_energy_eV_per_atom": 4.68, "band_gap_eV": 0.0, "states_at_fermi_level_per_eV_per_atom": 0.29, "unenhanced_sommerfeld_coefficient_mJ_per_K2_per_mol_of_atoms": 0.68, "density_g_per_cm3": 5.51, "volume_Å3_per_atom": 16.82, "magnetic_order": "none", "dimensions_of_bonding": 3, "is_polar": false, "nearest_neighbours_Å": {"Cu–Al": 2.41, "Zr–Cu": 2.84, "Zr–Al": 2.89}, "neighbours": {"Zr1": "9 Al (4 at 2.90, 4 at 3.05 and 1 at 3.07 Å) and 3 Zr (1 at 3.44 and 2 at 3.49 Å)", "Zr2": "6 Cu (2 at 2.84 and 4 at 2.92 Å), 8 Al (4 at 2.89, 2 at 3.09 and 2 at 3.37 Å) and 1 Zr at 3.44 Å", "Cu": "4 Al (1 at 2.41, 2 at 2.45 and 1 at 2.50 Å), 3 Cu (1 at 2.61 and 2 at 2.80 Å) and 3 Zr (1 at 2.84 and 2 at 2.92 Å)", "Al1": "6 Cu (4 at 2.45 and 2 at 2.50 Å) and 5 Zr (1 at 3.07, 2 at 3.09 and 2 at 3.37 Å)", "Al2": "1 Cu at 2.41 Å, 2 Al at 2.49 and 2.54 Å and 6 Zr (2 at 2.89, 2 at 2.90 and 2 at 3.05 Å)"}, "lowest_mixture_of_other_formulas": [{"formula": "Zr2CuAl3", "space_group": "R-3m", "share_of_atoms": 0.571, "formation_energy_eV_per_atom": -0.569, "structure_is_by_analogy": true}, {"formula": "Zr6Cu16Al7", "space_group": "Fm-3m", "share_of_atoms": 0.276, "formation_energy_eV_per_atom": -0.39, "structure_is_from": "the Materials Project"}, {"formula": "ZrCuAl2", "space_group": "R-3m", "share_of_atoms": 0.152, "formation_energy_eV_per_atom": -0.521, "structure_is_from": "Alexandria"}], "energy_above_that_mixture_meV_per_atom": 108}, "notes_on_the_results": {"notes": ["DFT reaches this structure both by itself and after a learned potential has taken the relaxation's first steps. No distortion of lower symmetry was looked for, except any that an order of spins or orbitals brings, so the crystal may be unstable against one.", "No lower state came from starting with parallel spins.", "Its electrons could fill whole bands, but these overlap the next by at least 1.03 eV."]}, "run_times": {"relaxation_and_ground_state": ["The learned potential PET-MAD, first guess at the structure, which DFT may not use (14 atoms): 10 s on 4 vCPUs (AMD EPYC).", "r²SCAN single point, 3 runs (14 atoms): from 10 s (162 k-points, light settings) to 23 s (48 k-points, spin-polarised) on 4 vCPUs (Intel Xeon), summing to 55 s.", "r²SCAN single point, 3 runs (14 atoms): from 6 s (360 k-points) to 19 s (162 k-points, spin-polarised, light settings) on 16 vCPUs, summing to 32 s.", "r²SCAN relaxation (14 atoms, 162 k-points, 6 steps): 13 s on 16 vCPUs (AMD EPYC).", "r²SCAN relaxation (14 atoms, 60 k-points, 4 steps): 15 s on 4 vCPUs (Intel Xeon).", "r²SCAN single point with band energies (14 atoms, 200 k-points, bands at 186 k-points): 15 s on 16 vCPUs (Intel Xeon).", "Together these used 21 vCPU-minutes."]}}